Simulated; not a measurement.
{"formula": "La3N2Se", "space_group": "Cmcm", "property": "plasma frequency and Fermi velocity", "method": {"name": "r²SCAN", "program": "The DFT code and BoltzTraP2 26.3.1", "known_error": "In our tests on 28 metals, its plasma frequencies missed the measured ones by 13% in the median and were mostly too high, most of all in the magnets Fe and FeSn, at 1.7 and 2.6 times the measured."}, "notes": ["BoltzTraP2 interpolated the bands from 918 irreducible k-points. The sums over the Fermi surface are at 300 K, without spin–orbit coupling. The plasma frequency is Drude's, unscreened. All electrons are taken to have one mean free path λ, which isn't calculated. Correlations that make electrons heavier are left out.", "These are the figures of the magnetic order that is given, and can change much with that order."], "caution": "The crystal's structure or ground state is in some doubt; see the notes after the results.", "values": {"plasma_frequency_eV": 1.64, "rms_fermi_velocity_1e5_m_per_s": 2.59, "resistivity_times_mean_free_path_1e-16_ohm_m2": 52.4, "lowest_plasma_frequency_eV": 1.54, "highest_plasma_frequency_eV": 1.78, "resistivity_times_mean_free_path_along_best_axis_1e-16_ohm_m2": 40.3, "resistivity_times_mean_free_path_along_worst_axis_1e-16_ohm_m2": 68.1, "spin_polarisation_of_current_percent": 56}, "structure": {"cell": {"a": 4.041, "b": 13.482, "c": 10.062}, "sites": [["La", "4c", 0, 0.0647, 0.25], ["La", "8f", 0, 0.3801, 0.0631], ["N", "4a", 0, 0, 0], ["N", "4c", 0, 0.4729, 0.25], ["Se", "4c", 0, 0.7486, 0.25]], "relaxed_in": "r²SCAN", "starting_structure": "a calculated one from the Alexandria database"}, "ground_state": {"method": "r²SCAN", "program": "dft", "energy_above_hull_meV_per_atom": 59, "magnetic_order": "ferromagnetic"}, "notes_on_the_results": {"notes": ["The plasma frequency is 1.78 eV along c, 1.60 along a and 1.54 along b, with a root mean square of 1.64.", "The resistivity times λ is 40.3 × 10⁻¹⁶ Ω m² along c, 56.2 along a and 68.1 along b, with a harmonic mean of 52.4.", "The mean plasma frequency is 1.45 eV for the majority spin and 0.77 eV for the minority spin, which add in squares. In these sums the two spins have 0.26 and 0.09 states per eV and atom, with root-mean-square velocities of 2.68 and 2.34 × 10⁵ m/s. With one relaxation time, the current's spin polarisation is 56%, in favour of the majority spin.", "The remaining notes are on the crystal's structure and ground state.", "The crystal lies 59 meV per atom above another structure of this formula, one from OQMD in space group P-3m1.", "DFT often gives a metal weak moments that the real one lacks, so this one's may not be real."]}, "run_times": {"this_property": ["r²SCAN single point with band energies, 8 runs (12 atoms, 320 k-points, spin-polarised): from 62 s (bands at 144 k-points) to 2.3 min (bands at 459 k-points) on 16 vCPUs (Intel Xeon), summing to 11 min.", "BoltzTraP2, band interpolation and Boltzmann transport, 4 runs (12 atoms): from 4 s (6 bands, 66 irreducible k-points) to 7 s (6 bands, 918 irreducible k-points) on 4 vCPUs (Intel Xeon), summing to 19 s.", "Together these used 3.0 vCPU-hours."]}}